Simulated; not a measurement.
{"formula": "CaCu(AsO4)(OH)", "space_group": "P2_12_12_1", "property": "electric field gradients and quadrupole couplings", "method": {"name": "r²SCAN+U (U = 3 eV on Cu)", "program": "dft", "known_error": "In our tests on 74 crystals, none a known magnet or with a U, 83 quadrupole couplings lay typically 10% from the measured ones, but small ones can be far off, and in four salts with nearly degenerate d orbitals Fe's Mössbauer splittings were mostly 1.6 to 3 times too large."}, "notes": ["The gradients are for atoms at rest. Vzz is the tensor's principal value of largest size. A coupling is the size of eQVzz/h, for the isotope's tabulated quadrupole moment Q (Stone, IAEA, INDC(NDS)-0833, 2021). A site's number counts its element's sites in the structure's order.", "The gradients are those of the magnetic state, whose order, uneven filling of the orbitals or slight distortion can give a site a gradient or an asymmetry that the structure's symmetry forbids. Where it makes a site's atoms differ, the largest is given. An NQR line leaves out the hyperfine field of that order, which would split it.", "Our tests had no ²H. Where water or a CH₃, NH₃ or NH₄ group turns, a measured coupling is an average, and can be far smaller.", "The remaining notes are on the crystal's structure and ground state.", "In our tests on ten oxides and oxychlorides of divalent Cu, the gap in r²SCAN with a U missed measured ones by 0.4 eV on average, and was from 1.0 too narrow to 0.4 too wide.", "r²SCAN+U can choose the wrong magnetic order, or give one to a crystal that really has none."], "caution": "Some of these results are doubtful; see the notes after them.", "values": {"sites": {"Ca": {"Vzz_1e21_V_per_m2": -1.84, "asymmetry": 0.59, "isotope": "43Ca", "quadrupole_coupling_size_MHz": 1.81, "highest_NQR_line_MHz": 0.374}, "Cu": {"Vzz_1e21_V_per_m2": -15.4, "asymmetry": 0.94, "Vzz_axis": "at 88° to its shortest bond (to O)", "isotope": "63Cu", "quadrupole_coupling_size_MHz": 81.8, "highest_NQR_line_MHz": 46.5}, "H": {"Vzz_1e21_V_per_m2": 3.21, "asymmetry": 0.04, "isotope": "2H", "quadrupole_coupling_size_MHz": 0.222, "highest_NQR_line_MHz": 0.168}, "As": {"Vzz_1e21_V_per_m2": 5.47, "asymmetry": 0.63, "isotope": "75As", "quadrupole_coupling_size_MHz": 41.1, "highest_NQR_line_MHz": 21.9}, "O1": {"Vzz_1e21_V_per_m2": 8.24, "asymmetry": 0.64, "isotope": "17O", "quadrupole_coupling_size_MHz": 5.1, "highest_NQR_line_MHz": 1.43}, "O2": {"Vzz_1e21_V_per_m2": 12.0, "asymmetry": 0.28, "isotope": "17O", "quadrupole_coupling_size_MHz": 7.46, "highest_NQR_line_MHz": 2.2}, "O3": {"Vzz_1e21_V_per_m2": 12.4, "asymmetry": 0.06, "isotope": "17O", "quadrupole_coupling_size_MHz": 7.67, "highest_NQR_line_MHz": 2.3}, "O4": {"Vzz_1e21_V_per_m2": 13.4, "asymmetry": 0.08, "isotope": "17O", "quadrupole_coupling_size_MHz": 8.29, "highest_NQR_line_MHz": 2.48}, "O5": {"Vzz_1e21_V_per_m2": 12.7, "asymmetry": 0.17, "isotope": "17O", "quadrupole_coupling_size_MHz": 7.87, "highest_NQR_line_MHz": 2.35}}}, "structure": {"cell": {"a": 5.822, "b": 7.378, "c": 9.241}, "sites": [["Ca", "4a", 0.0215, 0.133, 0.1762], ["Cu", "4a", 0.2502, 0.2544, 0.4997], ["H", "4a", -0.0143, 0.4924, 0.018], ["As", "4a", 0.0155, 0.6191, 0.6682], ["O", "4a", 0.0036, 0.1098, 0.4317], ["O", "4a", 0.005, 0.94, 0.9513], ["O", "4a", 0.0877, 0.7916, 0.5569], ["O", "4a", 0.236, 0.141, 0.7432], ["O", "4a", 0.2438, 0.6007, 0.7802]], "relaxed_in": "r²SCAN+U (U = 3 eV on Cu)", "starting_structure": "a measured one from the Crystallography Open Database"}, "ground_state": {"method": "r²SCAN+U", "program": "dft", "energy_above_hull_meV_per_atom": 0, "magnetic_order": "antiferromagnetic", "kind_of_order_is_decided_in_this_method": false}, "notes_on_the_results": {"notes": ["By Löwdin's projections, Cu's d orbitals hold 9.24 electrons, and dxy + dx²−y² − (dxz + dyz)/2 − dz² is −0.60, with z along the axis of Vzz. These counts move charge from anions to cations, so they compare only between sites with like neighbours, and to about 0.03 electron. A positive imbalance makes Vzz more positive, but uneven p orbitals, which aren't counted, often outweigh it.", "Where the asymmetry is near 1, Vzz's sign and axis say little.", "The remaining notes are on the crystal's structure and ground state.", "The magnetic order is undecided, since the lowest states are too close to rank with confidence.", "The gap depends on the order: in r²SCAN+U and on the same k-points, another state, with a net moment of 1.0 μB per formula unit, has a gap that is 0.13 eV narrower.", "The electrons with a U may settle in several states, and this is the lowest that a search found in this cell."]}, "run_times": {"this_property": ["r²SCAN+U single point with electric field gradients (36 atoms, 96 k-points, spin-polarised): 2.2 min on 16 vCPUs (AMD EPYC).", "r²SCAN+U single point (36 atoms, 96 k-points, spin-polarised): 2.1 min on 16 vCPUs (AMD EPYC).", "Together these used 68 vCPU-minutes."]}}